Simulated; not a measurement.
{"series": "dissociative adsorption, as the crystal changes (reaction: SiH₄(g) → SiH₃* + H*; face: (11-20); cover of the other sites: none; site: two bonded surface atoms)", "what_changes": "the crystal", "about": "These values are gathered from the members' own records, and the series may have further members that aren't given here. A pair of members is compared in the methods that have both. The methods disagree on it if two put it in opposite orders, each by more than any stated margin, and it's otherwise too close to tell if one is within that margin. Signs are counted likewise. A percentage is null where the mean size is within the margin. Agreement between methods doesn't show that they're right.", "quantities": [{"quantity": "the barrier from the lowest earlier minimum on the surface to the saddle, in eV", "methods_and_checks": ["Plane-wave PAW DFT on slabs in the DFT code, with no zero-point terms. A learned potential proposed the structures, r²SCAN+rVV10 converged them, and any other method is a single point on those. This sort of step missed our check against measurements. Against 3 measured activation energies of hydrides' and HCl's sticking on Si(001) and Ge(001), with zero-point terms added and the lowest of our mechanisms for each, r²SCAN+rVV10 was off by 0.33 eV on average (98% of their mean size), and too low in each. On the same structures the error was 0.26 eV (77%) in HSE06-D3(BJ), 0.21 eV (62%) in rev-vdW-DF2, 0.19 eV (57%) in RPBE. An apparent activation energy of sticking is only a rough measure of the saddle's energy from the gas. RPBE has no dispersion term, so can put a state that dispersion binds, as it does a large adsorbed molecule, far too high. The methods' agreement is therefore also counted without it."], "members": [{"member": "AlN, at two bonded surface atoms (bare Al and bare N)", "r²SCAN+rVV10": 0.07, "HSE06-D3(BJ)": 0.07, "rev-vdW-DF2": 0.07, "RPBE": 0.07, "ωB97M-V": 0.07}, {"member": "GaN, at two bonded surface atoms (bare Ga and bare N)", "r²SCAN+rVV10": 0.45, "HSE06-D3(BJ)": 0.42, "rev-vdW-DF2": 0.46, "RPBE": 0.39, "ωB97M-V": 0.4}, {"member": "InN, at two bonded surface atoms (bare In and bare N)", "note": "No path was found."}], "agreement": {"margin": 0.03, "all methods but RPBE": {"on_each_member's_sign": {"agree": 2, "disagree": 0}, "on_each_pair's_order": {"agree": 1, "disagree": 0}}, "all methods": {"on_each_member's_sign": {"agree": 2, "disagree": 0}, "on_each_pair's_order": {"agree": 1, "disagree": 0}}, "HSE06-D3(BJ) against r²SCAN+rVV10": {"on_each_member's_sign": {"agree": 2, "disagree": 0}, "on_each_pair's_order": {"agree": 1, "disagree": 0}, "mean_difference": -0.015, "mean_absolute_difference_as_percent_of_the_mean_size": 5.8, "mean_absolute_difference_in_changes_between_members_as_percent_of_their_mean_size": 7.9}, "rev-vdW-DF2 against r²SCAN+rVV10": {"on_each_member's_sign": {"agree": 2, "disagree": 0}, "on_each_pair's_order": {"agree": 1, "disagree": 0}, "mean_difference": 0.005, "mean_absolute_difference_as_percent_of_the_mean_size": 1.9, "mean_absolute_difference_in_changes_between_members_as_percent_of_their_mean_size": 2.6}, "ωB97M-V against r²SCAN+rVV10": {"on_each_member's_sign": {"agree": 2, "disagree": 0}, "on_each_pair's_order": {"agree": 1, "disagree": 0}, "mean_difference": -0.025, "mean_absolute_difference_as_percent_of_the_mean_size": 9.6, "mean_absolute_difference_in_changes_between_members_as_percent_of_their_mean_size": 13.2}, "RPBE against r²SCAN+rVV10": {"on_each_member's_sign": {"agree": 2, "disagree": 0}, "on_each_pair's_order": {"agree": 1, "disagree": 0}, "mean_difference": -0.03, "mean_absolute_difference_as_percent_of_the_mean_size": 11.5, "mean_absolute_difference_in_changes_between_members_as_percent_of_their_mean_size": 15.8}}}, {"quantity": "the largest rise on the whole way from the reactants to the products, any desorption included, in eV", "methods_and_checks": ["Plane-wave PAW DFT on slabs in the DFT code, with no zero-point terms. A learned potential proposed the structures, r²SCAN+rVV10 converged them, and any other method is a single point on those. This sort of step missed our check against measurements. Against 3 measured activation energies of hydrides' and HCl's sticking on Si(001) and Ge(001), with zero-point terms added and the lowest of our mechanisms for each, r²SCAN+rVV10 was off by 0.33 eV on average (98% of their mean size), and too low in each. On the same structures the error was 0.26 eV (77%) in HSE06-D3(BJ), 0.21 eV (62%) in rev-vdW-DF2, 0.19 eV (57%) in RPBE. An apparent activation energy of sticking is only a rough measure of the saddle's energy from the gas. RPBE has no dispersion term, so can put a state that dispersion binds, as it does a large adsorbed molecule, far too high. The methods' agreement is therefore also counted without it."], "members": [{"member": "AlN, at two bonded surface atoms (bare Al and bare N)", "r²SCAN+rVV10": 0.07, "HSE06-D3(BJ)": 0.07, "rev-vdW-DF2": 0.07, "RPBE": 0.07, "ωB97M-V": 0.07}, {"member": "GaN, at two bonded surface atoms (bare Ga and bare N)", "r²SCAN+rVV10": 0.45, "HSE06-D3(BJ)": 0.42, "rev-vdW-DF2": 0.46, "RPBE": 0.51, "ωB97M-V": 0.4}, {"member": "InN, at two bonded surface atoms (bare In and bare N)", "note": "No path was found."}], "agreement": {"margin": 0.03, "all methods but RPBE": {"on_each_member's_sign": {"agree": 2, "disagree": 0}, "on_each_pair's_order": {"agree": 1, "disagree": 0}}, "all methods": {"on_each_member's_sign": {"agree": 2, "disagree": 0}, "on_each_pair's_order": {"agree": 1, "disagree": 0}}, "HSE06-D3(BJ) against r²SCAN+rVV10": {"on_each_member's_sign": {"agree": 2, "disagree": 0}, "on_each_pair's_order": {"agree": 1, "disagree": 0}, "mean_difference": -0.015, "mean_absolute_difference_as_percent_of_the_mean_size": 5.8, "mean_absolute_difference_in_changes_between_members_as_percent_of_their_mean_size": 7.9}, "rev-vdW-DF2 against r²SCAN+rVV10": {"on_each_member's_sign": {"agree": 2, "disagree": 0}, "on_each_pair's_order": {"agree": 1, "disagree": 0}, "mean_difference": 0.005, "mean_absolute_difference_as_percent_of_the_mean_size": 1.9, "mean_absolute_difference_in_changes_between_members_as_percent_of_their_mean_size": 2.6}, "ωB97M-V against r²SCAN+rVV10": {"on_each_member's_sign": {"agree": 2, "disagree": 0}, "on_each_pair's_order": {"agree": 1, "disagree": 0}, "mean_difference": -0.025, "mean_absolute_difference_as_percent_of_the_mean_size": 9.6, "mean_absolute_difference_in_changes_between_members_as_percent_of_their_mean_size": 13.2}, "RPBE against r²SCAN+rVV10": {"on_each_member's_sign": {"agree": 2, "disagree": 0}, "on_each_pair's_order": {"agree": 1, "disagree": 0}, "mean_difference": 0.03, "mean_absolute_difference_as_percent_of_the_mean_size": 11.5, "mean_absolute_difference_in_changes_between_members_as_percent_of_their_mean_size": 15.8}}}, {"quantity": "the saddle's energy from the gas, in eV", "methods_and_checks": ["Plane-wave PAW DFT on slabs in the DFT code, with no zero-point terms. A learned potential proposed the structures, r²SCAN+rVV10 converged them, and any other method is a single point on those. This sort of step missed our check against measurements. Against 3 measured activation energies of hydrides' and HCl's sticking on Si(001) and Ge(001), with zero-point terms added and the lowest of our mechanisms for each, r²SCAN+rVV10 was off by 0.33 eV on average (98% of their mean size), and too low in each. On the same structures the error was 0.26 eV (77%) in HSE06-D3(BJ), 0.21 eV (62%) in rev-vdW-DF2, 0.19 eV (57%) in RPBE. An apparent activation energy of sticking is only a rough measure of the saddle's energy from the gas. RPBE has no dispersion term, so can put a state that dispersion binds, as it does a large adsorbed molecule, far too high. The methods' agreement is therefore also counted without it."], "members": [{"member": "AlN, at two bonded surface atoms (bare Al and bare N)", "r²SCAN+rVV10": -0.82, "HSE06-D3(BJ)": -0.97, "rev-vdW-DF2": -0.68, "RPBE": -0.07, "ωB97M-V": -0.7}, {"member": "GaN, at two bonded surface atoms (bare Ga and bare N)", "r²SCAN+rVV10": -0.25, "HSE06-D3(BJ)": -0.38, "rev-vdW-DF2": -0.08, "RPBE": 0.51, "ωB97M-V": -0.16}, {"member": "InN, at two bonded surface atoms (bare In and bare N)", "note": "No path was found."}], "agreement": {"margin": 0.03, "all methods but RPBE": {"on_each_member's_sign": {"agree": 2, "disagree": 0}, "on_each_pair's_order": {"agree": 1, "disagree": 0}}, "all methods": {"on_each_member's_sign": {"agree": 1, "disagree": 1}, "on_each_pair's_order": {"agree": 1, "disagree": 0}}, "HSE06-D3(BJ) against r²SCAN+rVV10": {"on_each_member's_sign": {"agree": 2, "disagree": 0}, "on_each_pair's_order": {"agree": 1, "disagree": 0}, "mean_difference": -0.14, "mean_absolute_difference_as_percent_of_the_mean_size": 26.2, "mean_absolute_difference_in_changes_between_members_as_percent_of_their_mean_size": 3.5}, "rev-vdW-DF2 against r²SCAN+rVV10": {"on_each_member's_sign": {"agree": 2, "disagree": 0}, "on_each_pair's_order": {"agree": 1, "disagree": 0}, "mean_difference": 0.155, "mean_absolute_difference_as_percent_of_the_mean_size": 29.0, "mean_absolute_difference_in_changes_between_members_as_percent_of_their_mean_size": 5.3}, "ωB97M-V against r²SCAN+rVV10": {"on_each_member's_sign": {"agree": 2, "disagree": 0}, "on_each_pair's_order": {"agree": 1, "disagree": 0}, "mean_difference": 0.105, "mean_absolute_difference_as_percent_of_the_mean_size": 19.6, "mean_absolute_difference_in_changes_between_members_as_percent_of_their_mean_size": 5.3}, "RPBE against r²SCAN+rVV10": {"on_each_member's_sign": {"agree": 1, "disagree": 1}, "on_each_pair's_order": {"agree": 1, "disagree": 0}, "mean_difference": 0.755, "mean_absolute_difference_as_percent_of_the_mean_size": 141.1, "mean_absolute_difference_in_changes_between_members_as_percent_of_their_mean_size": 1.8}}}, {"quantity": "the adsorption energy, in eV", "methods_and_checks": ["Plane-wave PAW DFT on slabs in the DFT code, with no zero-point terms. A learned potential proposed the structures, r²SCAN+rVV10 converged them, and any other method is a single point on those. This sort of step missed our check against measurements. Against 3 measured activation energies of hydrides' and HCl's sticking on Si(001) and Ge(001), with zero-point terms added and the lowest of our mechanisms for each, r²SCAN+rVV10 was off by 0.33 eV on average (98% of their mean size), and too low in each. On the same structures the error was 0.26 eV (77%) in HSE06-D3(BJ), 0.21 eV (62%) in rev-vdW-DF2, 0.19 eV (57%) in RPBE. An apparent activation energy of sticking is only a rough measure of the saddle's energy from the gas. RPBE has no dispersion term, so can put a state that dispersion binds, as it does a large adsorbed molecule, far too high. The methods' agreement is therefore also counted without it."], "members": [{"member": "AlN, at two bonded surface atoms (bare Al and bare N)", "r²SCAN+rVV10": -0.89, "HSE06-D3(BJ)": -1.04, "rev-vdW-DF2": -0.75, "RPBE": -0.14, "ωB97M-V": -0.77}, {"member": "GaN, at two bonded surface atoms (bare Ga and bare N)", "r²SCAN+rVV10": -0.7, "HSE06-D3(BJ)": -0.79, "rev-vdW-DF2": -0.54, "RPBE": 0.12, "ωB97M-V": -0.56}], "agreement": {"margin": 0.03, "all methods but RPBE": {"on_each_member's_sign": {"agree": 2, "disagree": 0}, "on_each_pair's_order": {"agree": 1, "disagree": 0}}, "all methods": {"on_each_member's_sign": {"agree": 1, "disagree": 1}, "on_each_pair's_order": {"agree": 1, "disagree": 0}}, "HSE06-D3(BJ) against r²SCAN+rVV10": {"on_each_member's_sign": {"agree": 2, "disagree": 0}, "on_each_pair's_order": {"agree": 1, "disagree": 0}, "mean_difference": -0.12, "mean_absolute_difference_as_percent_of_the_mean_size": 15.1, "mean_absolute_difference_in_changes_between_members_as_percent_of_their_mean_size": 31.6}, "rev-vdW-DF2 against r²SCAN+rVV10": {"on_each_member's_sign": {"agree": 2, "disagree": 0}, "on_each_pair's_order": {"agree": 1, "disagree": 0}, "mean_difference": 0.15, "mean_absolute_difference_as_percent_of_the_mean_size": 18.9, "mean_absolute_difference_in_changes_between_members_as_percent_of_their_mean_size": 10.5}, "ωB97M-V against r²SCAN+rVV10": {"on_each_member's_sign": {"agree": 2, "disagree": 0}, "on_each_pair's_order": {"agree": 1, "disagree": 0}, "mean_difference": 0.13, "mean_absolute_difference_as_percent_of_the_mean_size": 16.4, "mean_absolute_difference_in_changes_between_members_as_percent_of_their_mean_size": 10.5}, "RPBE against r²SCAN+rVV10": {"on_each_member's_sign": {"agree": 1, "disagree": 1}, "on_each_pair's_order": {"agree": 1, "disagree": 0}, "mean_difference": 0.785, "mean_absolute_difference_as_percent_of_the_mean_size": 98.7, "mean_absolute_difference_in_changes_between_members_as_percent_of_their_mean_size": 36.8}}}, {"quantity": "the reaction energy, in eV", "methods_and_checks": ["Plane-wave PAW DFT on slabs in the DFT code, with no zero-point terms. A learned potential proposed the structures, r²SCAN+rVV10 converged them, and any other method is a single point on those. This sort of step missed our check against measurements. Against 3 measured activation energies of hydrides' and HCl's sticking on Si(001) and Ge(001), with zero-point terms added and the lowest of our mechanisms for each, r²SCAN+rVV10 was off by 0.33 eV on average (98% of their mean size), and too low in each. On the same structures the error was 0.26 eV (77%) in HSE06-D3(BJ), 0.21 eV (62%) in rev-vdW-DF2, 0.19 eV (57%) in RPBE. An apparent activation energy of sticking is only a rough measure of the saddle's energy from the gas. RPBE has no dispersion term, so can put a state that dispersion binds, as it does a large adsorbed molecule, far too high. The methods' agreement is therefore also counted without it."], "members": [{"member": "AlN, at two bonded surface atoms (bare Al and bare N)", "r²SCAN+rVV10": -1.76, "HSE06-D3(BJ)": -1.92, "rev-vdW-DF2": -1.58, "RPBE": -0.88, "ωB97M-V": -1.78}, {"member": "GaN, at two bonded surface atoms (bare Ga and bare N)", "r²SCAN+rVV10": -1.91, "HSE06-D3(BJ)": -2.0, "rev-vdW-DF2": -1.67, "RPBE": -0.92, "ωB97M-V": -1.96}, {"member": "InN, at two bonded surface atoms (bare In and bare N)", "note": "Its own record lists a doubt.", "r²SCAN+rVV10": -2.16, "HSE06-D3(BJ)": -2.29, "rev-vdW-DF2": -1.85, "RPBE": -1.16, "ωB97M-V": -2.32}], "agreement": {"margin": 0.03, "all methods but RPBE": {"on_each_member's_sign": {"agree": 3, "disagree": 0}, "on_each_pair's_order": {"agree": 3, "disagree": 0}}, "all methods": {"on_each_member's_sign": {"agree": 3, "disagree": 0}, "on_each_pair's_order": {"agree": 3, "disagree": 0}}, "HSE06-D3(BJ) against r²SCAN+rVV10": {"on_each_member's_sign": {"agree": 3, "disagree": 0}, "on_each_pair's_order": {"agree": 3, "disagree": 0}, "mean_difference": -0.127, "mean_absolute_difference_as_percent_of_the_mean_size": 6.5, "mean_absolute_difference_in_changes_between_members_as_percent_of_their_mean_size": 17.5}, "rev-vdW-DF2 against r²SCAN+rVV10": {"on_each_member's_sign": {"agree": 3, "disagree": 0}, "on_each_pair's_order": {"agree": 3, "disagree": 0}, "mean_difference": 0.243, "mean_absolute_difference_as_percent_of_the_mean_size": 12.5, "mean_absolute_difference_in_changes_between_members_as_percent_of_their_mean_size": 32.5}, "ωB97M-V against r²SCAN+rVV10": {"on_each_member's_sign": {"agree": 3, "disagree": 0}, "on_each_pair's_order": {"agree": 3, "disagree": 0}, "mean_difference": -0.0767, "mean_absolute_difference_as_percent_of_the_mean_size": 3.9, "mean_absolute_difference_in_changes_between_members_as_percent_of_their_mean_size": 35.0}, "RPBE against r²SCAN+rVV10": {"on_each_member's_sign": {"agree": 3, "disagree": 0}, "on_each_pair's_order": {"agree": 3, "disagree": 0}, "mean_difference": 0.957, "mean_absolute_difference_as_percent_of_the_mean_size": 49.2, "mean_absolute_difference_in_changes_between_members_as_percent_of_their_mean_size": 30.0}}}]}